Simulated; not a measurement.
{"formula": "Nb2O5", "space_group": "P1", "property": "point defect", "of": {"defect": "W on Nb's site", "site": ["Nb", "1a", 0.7101, 0.4674, 0.0036]}, "method": {"name": "HSE06 supercell at one k-point, with the atoms held where r²SCAN left them after a search in PBEsol, and corrected for its size", "program": "VASP 6.6.1, with our DFT code for the band gap and the permittivities, and pydefect 0.10.1 for the correction"}, "notes": ["Only the nearest neighbours are listed, so longer bonds may be left out.", "A shallow level's depth isn't the hybrid's own, since the model takes its mass and permittivity from the study in r²SCAN. In such a compound of Nb, HSE06's gap may be too wide as well as too narrow, and the levels' depths err with it.", "The remaining notes are on the crystal's structure and ground state.", "The gap in r²SCAN is typically 20 to 30% too narrow, by our tests."], "caution": "Some of these results are doubtful; see the notes after them.", "structure": {"cell": {"a": 3.809, "b": 14.487, "c": 15.202, "alpha": 104.89, "beta": 97.24, "gamma": 97.51}, "sites": [["Nb", "1a", 0, 0, 0], ["Nb", "1a", 0.008, 0.8072, 0.262], ["Nb", "1a", 0.0754, 0.6235, 0.5349], ["Nb", "1a", 0.1689, 0.0757, 0.2613], ["Nb", "1a", 0.2097, 0.8895, 0.5351], ["Nb", "1a", 0.3432, 0.1587, 0.5313], ["Nb", "1a", 0.423, 0.1159, 0.7341], ["Nb", "1a", 0.5553, 0.3851, 0.7303], ["Nb", "1a", 0.6019, 0.1988, 0.0042], ["Nb", "1a", 0.688, 0.651, 0.7304], ["Nb", "1a", 0.7101, 0.4674, 0.0036], ["Nb", "1a", 0.768, 0.2745, 0.2655], ["Nb", "1a", 0.8255, 0.9214, 0.733], ["Nb", "1a", 0.8357, 0.7285, -0.0005], ["Nb", "1a", 0.928, 0.5461, 0.266], ["Nb", "1a", 0.9405, 0.3532, 0.5325], ["O", "1a", 0.0117, 0.481, 0.5476], ["O", "1a", 0.0267, 0.3696, 0.6881], ["O", "1a", 0.0755, 0.1592, 0.9925], ["O", "1a", 0.0913, 0.0523, 0.1314], ["O", "1a", 0.1092, 0.9524, 0.2643], ["O", "1a", 0.1387, 0.871, 0.4155], ["O", "1a", 0.1511, 0.7612, 0.5462], ["O", "1a", 0.1703, 0.6519, 0.6942], ["O", "1a", 0.2131, 0.4517, 0.9858], ["O", "1a", 0.2555, 0.2392, 0.2746], ["O", "1a", 0.2619, 0.1178, 0.4089], ["O", "1a", 0.3082, 0.0476, 0.5731], ["O", "1a", 0.3274, 0.9517, 0.7067], ["O", "1a", 0.3563, 0.7397, 0.9881], ["O", "1a", 0.4061, 0.5345, 0.2771], ["O", "1a", 0.4386, 0.3228, 0.5587], ["O", "1a", 0.4579, 0.227, 0.6925], ["O", "1a", 0.5049, 0.1567, 0.8565], ["O", "1a", 0.5127, 0.0353, 0.9908], ["O", "1a", 0.5456, 0.8228, 0.2799], ["O", "1a", 0.5936, 0.6226, 0.571], ["O", "1a", 0.614, 0.5133, 0.7192], ["O", "1a", 0.6228, 0.4037, 0.85], ["O", "1a", 0.6622, 0.3221, 1.0011], ["O", "1a", 0.677, 0.2222, 0.134], ["O", "1a", 0.6936, 0.1153, 0.273], ["O", "1a", 0.7388, 0.905, 0.5773], ["O", "1a", 0.7534, 0.7935, 0.7177], ["O", "1a", 0.7692, 0.695, 0.8523], ["O", "1a", 0.7851, 0.5934, 0.9846], ["O", "1a", 0.8139, 0.5069, 0.1333], ["O", "1a", 0.8325, 0.3995, 0.2702], ["O", "1a", 0.8555, 0.3051, 0.4093], ["O", "1a", 0.869, 0.1975, 0.5442], ["O", "1a", 0.8972, 0.0771, 0.7213], ["O", "1a", 0.9118, 0.9694, 0.8561], ["O", "1a", 0.9329, 0.8749, 0.9952], ["O", "1a", 0.9397, 0.7677, 0.1322], ["O", "1a", 0.9814, 0.6812, 0.2809], ["O", "1a", 0.9927, 0.5796, 0.4129]], "relaxed_in": "r²SCAN", "starting_structure": "a calculated one from the Materials Project"}, "values": {"host_band_gap_eV": 3.05, "stable_charges": [1, 0], "transition_levels": [{"charges": "+1/0", "above_valence_band_eV": 3.04, "below_conduction_band_eV": 0.01, "kind": "shallow donor"}]}, "ground_state": {"method": "r²SCAN", "program": "our DFT code", "energy_above_hull_meV_per_atom": 0, "magnetic_order": "none"}, "notes_on_the_results": {"notes": ["Charges from +1 to −1 were calculated, in a supercell of 168 atoms whose images lie 11.4 Å apart. There, at one mean-value k-point, away from Γ, VASP relaxed twelve defect structures with PBEsol, and then, with r²SCAN, the best at each charge that the defect held. A relaxation stops, often at its first step in the second functional, once it is predicted to gain under 4 meV more in the first or 8 meV in the second, and that gain is counted. One that runs out of steps may have up to 50 meV left. The size correction (after Kumagai and Oba) uses a static permittivity of 25 to 42 by axis. Of three sites it is on the one that is lowest at a charge of +1, by 0.36 and 0.86 eV in PBEsol. Its other charges were started only there, and on another site its levels may differ. Of the 16 sites that Nb has, only three were calculated.", "VASP then ran HSE06 on two of the defect's structures and on the perfect cell, with the atoms held. Those are the states that were stable in r²SCAN or might become so, with any other spin that lay lowest in PBEsol but that neither of the two could hold, and the hybrid hasn't tested any other charge. The valence-band top is the perfect cell's highest level, moved by r²SCAN's step from its k-point to the true top, and the gap of 3.0 eV is HSE06's by our DFT code.", "As the Fermi level rises through the gap, the defect's charge goes from +1 to 0. (+1/0) is shallow: no deeper state of its electron was found, and a hydrogen-like model with a calculated band mass of 0.69 free-electron masses binds it by roughly 0.01 eV. No negative state was found to be stable in the gap.", "Counting from the valence-band top, the study from r²SCAN's energies, in the same gap, has (+1/0) shallow, about 0.01 eV from the conduction-band bottom by a hydrogen-like model.", "At a charge of +1, it has 6 O at 1.80 to 2.18 Å, where Nb had 6 O at 1.85 to 2.24 Å.", "In HSE06 some of the charge is in a band at a charge of 0, so that state is left out.", "Where W has a partly filled d or f shell, its levels are less sure, since its structures and spins come from semilocal functionals, and a hybrid too can misplace such a shell. At a charge of −1 the extra electrons spread widely from each of the search's usual starting structures that settled in PBEsol, whose conduction band lies too low. So four distorted starting structures were relaxed again at a k-point where that band lies 0.38 eV higher. None gave a settled structure with those electrons localised in the gap. A DX centre isn't ruled out.", "These further numbers aren't settled. A state at a charge of 0 isn't counted, since some of the charge is in a band. If it is counted, then by HSE06's own states, at +1 and 0, (+1/0) lies 0.03 eV inside the conduction band. The energy of so spread an electron depends on the cell. At its one k-point, the perfect crystal's lowest empty level lies 0.15 eV above the conduction-band bottom, and the electron gains up to 0.06 eV by exchange with itself.", "Another form of this crystal is 4 meV per atom lower, so this one may be unstable to a distortion that this supercell can't hold."], "on_the_method": {"known_error": "Twenty donors' levels were 0.13 eV from measured ones on average, but the eight deeper than 0.1 eV were 0.3 off and the worst 1.2."}}, "run_times": {"this_property": ["Our DFT code, r²SCAN single point, 2 runs (56 atoms): 33 s (16 k-points) and 87 s (56 k-points) on 16 vCPUs (Intel Xeon).", "Our DFT code, HSE06 single point with band energies (56 atoms, 10 k-points, bands at 3 k-points): 11 min on 32 vCPUs (Intel Xeon).", "Our DFT code, r²SCAN single point with band energies (56 atoms, 24 k-points, bands at 4 k-points): 13 s on 16 vCPUs (AMD EPYC).", "Our DFT code, r²SCAN DFPT Γ-point phonons, permittivity and Born charges with their ground state (56 atoms, 24 k-points, further k-points of its own for the field's response): 20 min on 16 vCPUs (AMD EPYC).", "pydefect, finite-size charge corrections, 18 runs: 2 to 6 s each on 4 vCPUs, summing to 62 s.", "Its runs, timed or not, include those on the perfect crystal, and the semilocal search for the defect's structures."]}}